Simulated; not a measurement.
{"formula": "Nb5Pt3O", "space_group": "P6_3/mcm", "property": "electric field gradients and quadrupole couplings", "method": {"name": "r²SCAN", "program": "dft", "known_error": "In our tests on 74 crystals, 83 quadrupole couplings of various elements lay typically 10% from the measured ones, and within 25% four times in five, though small ones can be far off."}, "notes": ["The gradients are for atoms at rest. Vzz is the tensor's principal value of largest size. A coupling is the size of eQVzz/h, for the isotope's tabulated quadrupole moment Q (Stone, IAEA, INDC(NDS)-0833, 2021). A site's number counts its element's sites in the structure's order.", "Spin–orbit coupling is left out, which can move the gradients at and beside Pt. In our tests it moved some heavy elements' by next to nothing, and Bi's in Bi₂Se₃ by over half."], "caution": "Some of these results are doubtful; see the notes after them.", "values": {"sites": {"Nb1": {"Vzz_1e21_V_per_m2": 9.56, "asymmetry": 0.0, "Vzz_axis": "along c (towards a neighbouring Nb)", "isotope": "93Nb", "quadrupole_coupling_size_MHz": 74.0, "highest_NQR_line_MHz": 12.3}, "Nb2": {"Vzz_1e21_V_per_m2": -6.57, "asymmetry": 0.47, "Vzz_axis": "at right angles to c", "isotope": "93Nb", "quadrupole_coupling_size_MHz": 50.9, "highest_NQR_line_MHz": 8.32}, "Pt": {"Vzz_1e21_V_per_m2": null}, "O": {"Vzz_1e21_V_per_m2": -3.7, "asymmetry": 0.0, "isotope": "17O", "quadrupole_coupling_size_MHz": 2.29, "highest_NQR_line_MHz": 0.688}}}, "structure": {"cell": {"a": 7.997, "c": 5.035}, "sites": [["Nb", "4d", "1/3", "2/3", 0], ["Nb", "6g", 0.237, 0, 0.25], ["Pt", "6g", 0.5957, 0, 0.25], ["O", "2b", 0, 0, 0]], "relaxed_in": "r²SCAN", "starting_structure": "a calculated one from the Materials Project"}, "ground_state": {"method": "r²SCAN", "program": "dft", "energy_above_hull_meV_per_atom": 26, "magnetic_order": "none"}, "notes_on_the_results": {"notes": ["In 10²¹ V/m², Vzz comes out as +4.1 (asymmetry 0.37) at Pt. That isn't given as a value, since it's what is left of large parts that cancel, on which our codes have disagreed.", "At Nb1, a coarser mesh of k-points changes the gradient by 6%.", "By Löwdin's projections, Nb1's d orbitals hold 4.40 electrons, and dxy + dx²−y² − (dxz + dyz)/2 − dz² is −0.37, with z along the axis of Vzz; Nb2's d orbitals hold 4.12 electrons, and dxy + dx²−y² − (dxz + dyz)/2 − dz² is −0.25, with z along the axis of Vzz. These counts move charge from anions to cations, so they compare only between sites with like neighbours, and to about 0.03 electron. A positive imbalance makes Vzz more positive, but uneven p orbitals, which aren't counted, often outweigh it.", "At O, a coarser mesh of k-points may change the gradient by up to a quarter, or by 0.04 × 10²¹ V/m² where it is small."]}, "run_times": {"this_property": ["r²SCAN single point with electric field gradients, 2 runs (18 atoms): 8 s (490 k-points) and 17 s (832 k-points) on 16 vCPUs (AMD EPYC).", "r²SCAN single point (18 atoms, 490 k-points): 16 s on 16 vCPUs (AMD EPYC).", "Together these used 11 vCPU-minutes."]}}